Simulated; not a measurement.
{"formula": "Mn3Rh4Zn", "space_group": "Pmmm", "property": "relaxed structure and formation energy", "method": {"name": "r²SCAN", "program": "dft", "known_error": "On magnetic metals in our tests, it missed measured formation enthalpies by 0.08 eV per atom and volumes by 2% on average. Its competing phases and elements may have used any of our builds. Put on one zero, their energies agreed within 0.13 meV per atom in nine of ten, but about one magnetic run in fifty ended in another state."}, "notes": ["A learned potential took the relaxation's first steps, and DFT finished it. No distortion of lower symmetry was looked for, except any that an order of spins or orbitals brings, so the crystal may be unstable against one.", "The hull is built from a list of measured and predicted phases of these elements, in the same method. Most of those were relaxed by a learned potential and then loosely by DFT, which in a few left the potential's cell as it was.", "In our tests the cohesive energies of 22 transition metals missed by 0.4 eV per atom on average, and a compound carries its elements' errors in proportion.", "The states at the Fermi level are averaged over about 0.1 eV.", "A label such as Mn1 counts that element's sites, in the structure's order.", "The formation energy is relative to antiferromagnetic δ-Mn (lower in r²SCAN than its usual form), fcc Rh and hcp Zn.", "Our list of phases has no other structure of this formula, so none was compared.", "r²SCAN can give a metal moments that are too large, or that the real one lacks, and can choose the wrong order.", "r²SCAN's large moments on Mn made several metals' volumes over 5% too large in our tests."], "structure": {"cell": {"a": 3.043, "b": 4.236, "c": 8.523}, "sites": [["Mn", "1a", 0, 0, 0], ["Mn", "2r", 0, 0.5, 0.2508], ["Rh", "1f", 0.5, 0.5, 0], ["Rh", "1h", 0.5, 0.5, 0.5], ["Rh", "2s", 0.5, 0, 0.2521], ["Zn", "1c", 0, 0, 0.5]], "relaxed_in": "r²SCAN", "before_relaxation": {"source": "a calculated one from the Alexandria database", "space_group": "Pmmm", "cell": {"a": 3.045, "b": 4.265, "c": 8.538}, "sites": [["Mn", "1a", 0, 0, 0], ["Mn", "2r", 0, 0.5, 0.2532], ["Rh", "1f", 0.5, 0.5, 0], ["Rh", "1h", 0.5, 0.5, 0.5], ["Rh", "2s", 0.5, 0, 0.2467], ["Zn", "1c", 0, 0, 0.5]]}}, "values": {"formation_energy_eV_per_atom": -0.438, "energy_above_hull_meV_per_atom": 3, "cohesive_energy_eV_per_atom": 4.55, "band_gap_eV": 0.0, "states_at_fermi_level_per_eV_per_atom": 0.76, "unenhanced_sommerfeld_coefficient_mJ_per_K2_per_mol_of_atoms": 1.8, "density_g_per_cm3": 9.7, "volume_Å3_per_atom": 13.73, "magnetic_order": "antiferromagnetic", "kind_of_order_is_decided_in_this_method": true, "net_moment_μB_per_formula_unit": 0.0, "dimensions_of_bonding": 3, "is_polar": false, "nearest_neighbours_Å": {"Rh–Zn": 2.6, "Mn–Rh": 2.61}, "neighbours": {"Mn1": "8 Rh (4 at 2.61 and 4 at 2.63 Å) and 6 Mn (4 at 3.01 and 2 at 3.04 Å)", "Mn2": "8 Rh (6 at 2.61 and 2 at 2.62 Å), 2 Zn at 3.00 Å and 4 Mn (2 at 3.01 and 2 at 3.04 Å)", "Rh1": "8 Mn (4 at 2.61 and 4 at 2.62 Å) and 6 Rh (4 at 3.02 and 2 at 3.04 Å)", "Rh2": "4 Zn at 2.61 Å, 4 Mn at 2.61 Å and 6 Rh (4 at 2.99 and 2 at 3.04 Å)", "Rh3": "2 Zn at 2.60 Å, 6 Mn (4 at 2.61 and 2 at 2.63 Å) and 6 Rh (2 at 2.99, 2 at 3.02 and 2 at 3.04 Å)", "Zn": "8 Rh (4 at 2.60 and 4 at 2.61 Å), 4 Mn at 3.00 Å and 2 Zn at 3.04 Å"}, "lowest_mixture_of_other_formulas": [{"formula": "MnRh", "space_group": "Pm-3m", "share_of_atoms": 0.5, "formation_energy_eV_per_atom": -0.42, "structure_is_from": "the Materials Project"}, {"formula": "MnRh2Zn", "space_group": "Fm-3m", "share_of_atoms": 0.5, "formation_energy_eV_per_atom": -0.461, "structure_is_from": "the Materials Project"}], "energy_above_that_mixture_meV_per_atom": 3}, "run_times": {"relaxation_and_ground_state": ["The learned potential PET-OMat, first guess at the structure, which DFT may not use (8 atoms): 6 s on 4 vCPUs (Intel Xeon).", "r²SCAN single point, 9 runs (8 atoms, spin-polarised): from 13 s (80 k-points) to 27 s (420 k-points, light settings) on 4 vCPUs (AMD EPYC), summing to 3.2 min.", "r²SCAN single point, 16 runs (spin-polarised): from 10 s (16 atoms, 224 k-points, light settings) to 30 s (16 atoms, 384 k-points) on 16 vCPUs (AMD EPYC), summing to 4.5 min.", "r²SCAN relaxation, 5 runs (spin-polarised): from 17 s (8 atoms, 800 k-points, 4 steps) to 46 s (16 atoms, 384 k-points, 4 steps) on 16 vCPUs (AMD EPYC), summing to 2.5 min.", "r²SCAN single point with band energies (16 atoms, 384 k-points, bands at 212 k-points, spin-polarised): 74 s on 16 vCPUs (AMD EPYC).", "Together these used 2.4 vCPU-hours."]}}